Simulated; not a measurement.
{"what": "Modifying a surface, as before an etch: added S, on a rearranged form of bare C54-TiSi₂(001)", "coverage": "18 S atoms in the cell, which is 11.5 per nm², or 9/4 for each (1×1) cell of the unreconstructed face", "series": "The coverage changes, through 1, 6, 8, 12, 18 and 24 in the cell.", "method": "Plane-wave PAW DFT in our DFT code, with a smooth cutoff centred on 570 eV, a Γ-centred 3×3 mesh, a dipole correction, and Gaussian smearing of 0.2 eV, extrapolated to zero. Slabs and gases were relaxed in r²SCAN+rVV10. RPBE and rev-vdW-DF2 are single points on the r²SCAN+rVV10 structures and lattice, and of those only rev-vdW-DF2 has dispersion. The cell keeps the untreated lattice, so a modified layer can be strained. Energies have no zero-point, thermal or spin–orbit terms, and none is a barrier. Each slab's energy had a search for lower electronic states, spin-polarised ones included. Each gas is the lowest of a few shapes, in each functional's own lowest spin, which needn't be the measured ground state.", "starting_surface": "Ti₃₂Si₆₄, over 156.7 Å². The slab was cut from the bulk crystal, with 4 atomic layers. The lowest 2 are held at the bulk's places. This four-layer slab takes a slight (2×1) distortion, which is calculated and not a measured one. All that, and any count in its name, describes the surface as it was first made. A further search with nothing added, on learned potentials and then in DFT, found a rearranged form, which is the start here. Its energy against the first, in eV a cell, is -1.05 in r²SCAN+rVV10, -0.67 in RPBE and -0.69 in rev-vdW-DF2. Back bonds broken: 12 Si–Ti and 5 Si–Si. New ones: 1 Ti–Ti, 6 Si–Si and 7 Si–Ti. Atoms other than H, N, O, S and halogens that lie over 1.2 Å from the first places that they best match: 5 Si (up to 3.8 Å; 1 lifted, by up to 1.5) and 2 Ti (up to 3.9 Å). Its top, from which heights count, lies 1.5 Å above the first form's. A real surface needn't have this form.", "search": "Basin hopping with short anneals, on the learned potentials PET-MAD-XS and PET-MAD-S (1.6), which have no spin, tried 12,109 structures, with the added atoms on the surface, in its bonds and beneath it. From the lowest, 200 more were tried on another learned potential. The lowest from a search that began on the surface as it was first made was a start and a candidate too. The lowest structures at a neighbouring coverage (after a further search) and with other added elements were also tried here, first on a learned potential. The structure shown was missed by this coverage's own search, and found by a further search from a neighbouring coverage's lowest. The surface's own atoms could move, but none was added or lost. A structure didn't count if a molecule had come off, if two like added atoms had bonded, if one lay among the held atoms, or if it stood over 6 Å above the starting top. DFT calculated 26 of them and relaxed 8, with PET-MAD-S choosing the optimiser's steps. DFT ranked them without spin, apart from the few that had a search for lower states, and then tried 24 of the others again with spin. The lowest in this cell needn't be the real surface's form, nor one that it can reach.", "known_errors": "This surface's values haven't been checked against measurements. On elemental metals, r²SCAN+rVV10 overbound 14 measured adatoms by a mean 12% of their bonds (0.41 eV), and RPBE erred by 5%. Against nine measured enthalpies of reactions among main-group gases, the bare electronic energies were off by a mean 2% (0.16 eV) in r²SCAN+rVV10, 8% in RPBE, 5% in rev-vdW-DF2 and 2% in HSE06. Against four of tungsten's fluorides, which also lack spin–orbit coupling, r²SCAN+rVV10 overbound by a mean 7% (0.9 eV). Removal energies haven't been checked against measurements, and aren't etch rates. They can jump by several eV between coverages, with how well the hole heals. Of about 1,600 whose remaining atoms another calculation also reached, a fifth were over 10% lower with the rest in its lowest known form. RPBE's removal energies can be far below the others'. In one test each on Si, TiN and HfO₂, relaxing the slabs in RPBE at its own volume raised them by 1, 5 and 19% (up to 0.65 eV), which closed under a fifth of that difference. A second search, twice as hard and from another seed, ended over 0.05 eV a cell above or below the first in 3 of 78 plain overlayers, and in 33 of 76 rebuilt layers. Those 33 differed by a median 3% of the mean reaction energy (0.04 eV), and four by over 10%. On the same structures and one k-point, VASP differed from our DFT code by a mean 0.7% in both 173 reaction energies (0.01 eV) and 100 removal energies (0.03 eV). Lower structures can still have been missed. A rebuilt layer's shift of levels depends on the structure that its search ended in, which all the methods share. In 76 such layers a second search moved it by a mean 22% (0.24 eV) in r²SCAN+rVV10, and by up to 2 eV, with a change of sign. It moved 78 plain overlayers' shifts by a mean 4%, and seven of those by 0.05 to 0.5 eV.", "lowest_structure_in_r²SCAN+rVV10": "Back bonds broken in the cell: 38. Added atoms that lie beneath a neighbour: 4. Atoms other than H, N, O, S and halogens that lie over 1.2 Å from the starting places that they best match: 10 Si (up to 5.6 Å; 4 lifted by over 1.5 Å, and at most 3.8) and 2 Ti (up to 4.1 Å). With so many moved, another matching of the atoms could give far fewer broken and new bonds. New bonds among the surface's own atoms: 8 Si–Ti and 8 Si–Si.", "reaction_energies_eV (negative is downhill)": [{"reaction": "1/2 S₂(g) → S(surface)", "mean_from_the_starting_surface": {"r²SCAN+rVV10": -2.18, "RPBE": -1.66, "rev-vdW-DF2": -2.14}, "methods_on_its_sign": "they agree", "mean_from_12_to_18_in_the_cell": {"r²SCAN+rVV10": -1.43, "RPBE": -1.01, "rev-vdW-DF2": -1.44}}, {"reaction": "S(g) → S(surface)", "mean_from_the_starting_surface": {"r²SCAN+rVV10": -4.61, "RPBE": -4.0, "rev-vdW-DF2": -4.61}, "methods_on_its_sign": "they agree"}, {"reaction": "H₂S(g) → S(surface) + H₂(g)", "mean_from_the_starting_surface": {"r²SCAN+rVV10": -1.36, "RPBE": -0.89, "rev-vdW-DF2": -1.38}, "methods_on_its_sign": "they agree"}], "taking_off_an_atom": {"about": "The energy to take one atom of the surface into the gas, alone or with ligands from within 5 Å. PET-MAD-S ranked up to 12 unlike atoms that have enough within that reach, mostly with only their own and the nearest others, and DFT relaxed what the easiest of those left behind. That had no further search, so each value is an upper bound on its reaction's energy in this cell. A lone atom was taken from a modified site. Bonds and moves are net changes, since a like atom can drop into the hole. Only these products were tried.", "from_this_surface": [{"leaves_as": "Ti(g)", "its_unpaired_electrons_in_r²SCAN+rVV10": 4, "energy_eV": {"r²SCAN+rVV10": 7.18, "RPBE": 6.67, "rev-vdW-DF2": 7.55}, "methods_on_the_sign": "they agree", "bonds_cut": {"Si–Ti": 4, "Ti–S": 4}, "atoms_tried": 8, "largest_move_of_the_rest_Å": 0.63}, {"leaves_as": "SiS(g)", "its_unpaired_electrons_in_r²SCAN+rVV10": 0, "energy_eV": {"r²SCAN+rVV10": 3.16, "RPBE": 2.03, "rev-vdW-DF2": 2.75}, "methods_on_the_sign": "they agree", "bonds_cut": {"Si–Si": 1, "Si–Ti": 1, "Si–S": 2}, "net_bonds_gained_by_the_rest": {"Si–S": 1}, "its_ligands": "It had 1 of its 1 ligand already.", "atoms_tried": 12, "largest_move_of_the_rest_Å": 1.2}], "from_the_starting_surface": [{"leaves_as": "Ti(g)", "its_unpaired_electrons_in_r²SCAN+rVV10": 4, "energy_eV": {"r²SCAN+rVV10": 6.74, "RPBE": 6.46, "rev-vdW-DF2": 7.1}, "methods_on_the_sign": "they agree", "bonds_cut": {"Ti–Ti": 1, "Si–Ti": 6}, "atoms_tried": 8, "largest_move_of_the_rest_Å": 0.59}]}, "the_modified_layer": {"about": "All in r²SCAN+rVV10, as means over each group. For the surface's own atoms, two numbers are the values before and after the modification. Bonds are judged by distance. A back bond joins two of the starting surface's atoms, other than H and terminal groups, and counts as broken once it's 25% longer or another atom has gone into it. ICOHP (more negative for a stronger covalent bond, and not a bond energy) and the bond order ICOBI come from our DFT code's own, still provisional projection, and compare only between bonds of the same elements. Bader's charges are left out where their basins are in doubt. Löwdin's depend on the projection, and show only trends.", "added_atoms": [{"atoms": "4 S, bonded to 4 Ti", "height_over_those_Å": 0.48, "Bader_charge_e": -1.08, "Löwdin_charge_e": -0.27, "S–Ti": {"length_Å": 2.519, "range_Å": [2.38, 2.75], "ICOHP_eV": -2.34, "ICOBI": 0.43}}, {"atoms": "4 S, bonded to 2 Si", "height_over_those_Å": 1.34, "Bader_charge_e": -1.31, "Löwdin_charge_e": -0.24, "S–Si": {"length_Å": 2.151, "range_Å": [2.09, 2.22], "ICOHP_eV": -6.3, "ICOBI": 0.89}}, {"atoms": "3 S, bonded to 2 Si and 1 Ti, with at least one of those over 0.6 Å above it", "height_over_those_Å": 0.45, "Bader_charge_e": -1.35, "Löwdin_charge_e": -0.24, "S–Ti": {"length_Å": 2.692, "range_Å": [2.53, 2.91], "ICOHP_eV": -1.87, "ICOBI": 0.32}, "S–Si": {"length_Å": 2.182, "range_Å": [2.15, 2.24], "ICOHP_eV": -5.68, "ICOBI": 0.79}}, {"atoms": "3 S, bonded to 1 Si and 1 Ti", "height_over_those_Å": 1.32, "Bader_charge_e": -1.17, "Löwdin_charge_e": -0.32, "S–Si": {"length_Å": 2.085, "ICOHP_eV": -7.44, "ICOBI": 1.03}, "S–Ti": {"length_Å": 2.438, "range_Å": [2.4, 2.5], "ICOHP_eV": -3.11, "ICOBI": 0.67}}, {"atoms": "1 S, bonded to 1 Si and 2 Ti", "height_over_those_Å": 1.35, "Bader_charge_e": -1.22, "Löwdin_charge_e": -0.35, "S–Ti": {"length_Å": 2.613, "range_Å": [2.51, 2.72], "ICOHP_eV": -2.14, "ICOBI": 0.46}, "S–Si": {"length_Å": 2.14, "ICOHP_eV": -6.31, "ICOBI": 0.83}}, {"atoms": "1 S, bonded to 2 Si and 2 Ti", "height_over_those_Å": 1.41, "Bader_charge_e": -1.27, "Löwdin_charge_e": -0.17, "S–Ti": {"length_Å": 2.733, "range_Å": [2.62, 2.85], "ICOHP_eV": -1.36, "ICOBI": 0.28}, "S–Si": {"length_Å": 2.246, "range_Å": [2.18, 2.32], "ICOHP_eV": -5.08, "ICOBI": 0.7}}, {"atoms": "1 S, bonded to 1 Si and 3 Ti, with at least one of those over 0.6 Å above it", "height_over_those_Å": 0.66, "Bader_charge_e": -1.32, "Löwdin_charge_e": -0.24, "S–Si": {"length_Å": 2.192, "ICOHP_eV": -5.5, "ICOBI": 0.71}, "S–Ti": {"length_Å": 2.501, "range_Å": [2.44, 2.54], "ICOHP_eV": -2.37, "ICOBI": 0.42}}, {"atoms": "1 S, bonded to 2 Si and 1 Ti", "height_over_those_Å": 1.26, "Bader_charge_e": -1.26, "Löwdin_charge_e": -0.21, "S–Ti": {"length_Å": 2.485, "ICOHP_eV": -2.7, "ICOBI": 0.52}, "S–Si": {"length_Å": 2.271, "range_Å": [2.18, 2.36], "ICOHP_eV": -5.06, "ICOBI": 0.73}}], "lowest_and_highest_added_atom_over_the_starting_top_Å": [-1.63, 3.54], "mean_distance_to_the_nearest_like_added_atom_Å": {"S": 3.26}, "the_surface's_atoms": [{"atoms": "5 Si, bonded to 1 S of the added atoms", "rise_Å": 0.09, "Bader_charge_e": [-0.66, 0.09], "change_of_Löwdin_charge_e": 0.13, "back_bonds_an_atom": {"before": 6.6, "kept": 4.4, "broken": 2.2, "new": {"Ti": 0.4, "Si": 0.2}}, "kept_back_bonds": {"to": "Si, Ti", "length_Å": [2.578, 2.621], "ICOHP_eV": [-2.44, -2.42], "ICOBI": [0.414, 0.414]}}, {"atoms": "1 lifted Si, bonded to 1 S of the added atoms", "rise_Å": 2.11, "Bader_charge_e": [-0.73, 0.31], "change_of_Löwdin_charge_e": 0.38, "back_bonds_an_atom": {"before": 5.0, "kept": 1.0, "broken": 4.0, "new": {"Si": 3.0}}, "kept_back_bonds": {"to": "Ti", "length_Å": [2.814, 2.668], "ICOHP_eV": [-1.42, -1.54], "ICOBI": [0.298, 0.338]}}, {"atoms": "2 Si, bonded to 2 S of the added atoms", "rise_Å": 0.9, "Bader_charge_e": [-0.81, 1.39], "change_of_Löwdin_charge_e": 0.82, "back_bonds_an_atom": {"before": 5.0, "kept": 1.0, "broken": 4.0, "new": {"Si": 1.5}}, "kept_back_bonds": {"to": "Si, Ti", "length_Å": [2.535, 2.5], "ICOHP_eV": [-3.21, -2.89], "ICOBI": [0.557, 0.465]}}, {"atoms": "1 lifted Si, bonded to 2 S of the added atoms", "rise_Å": 2.42, "Bader_charge_e": [-0.52, 1.09], "change_of_Löwdin_charge_e": 0.45, "back_bonds_an_atom": {"before": 6.0, "kept": 1.0, "broken": 5.0, "new": {"Si": 1.0}}, "kept_back_bonds": {"to": "Ti", "length_Å": [2.632, 2.777], "ICOHP_eV": [-2.29, -1.98], "ICOBI": [0.522, 0.451]}}, {"atoms": "1 Si, bonded to 3 S of the added atoms", "rise_Å": 0.8, "Bader_charge_e": [-0.29, 1.81], "change_of_Löwdin_charge_e": 0.87, "back_bonds_an_atom": {"before": 4.0, "kept": 2.0, "broken": 2.0}, "kept_back_bonds": {"to": "Si, Ti", "length_Å": [2.493, 2.588], "ICOHP_eV": [-3.72, -2.78], "ICOBI": [0.703, 0.434]}}, {"atoms": "2 lifted Si, bonded to 4 S of the added atoms", "rise_Å": 3.73, "Bader_charge_e": [-0.55, 2.68], "change_of_Löwdin_charge_e": 0.98, "back_bonds_an_atom": {"before": 4.5, "kept": 0.0, "broken": 4.5}}, {"atoms": "5 Ti, bonded to 1 S of the added atoms", "rise_Å": 0.03, "Bader_charge_e": [1.26, 1.31], "change_of_Löwdin_charge_e": 0.0, "back_bonds_an_atom": {"before": 9.2, "kept": 8.2, "broken": 1.0, "new": {"Si": 0.8, "Ti": 0.2}}, "kept_back_bonds": {"to": "Si, Ti", "length_Å": [2.695, 2.737], "ICOHP_eV": [-1.58, -1.5], "ICOBI": [0.296, 0.284]}}, {"atoms": "7 Ti, bonded to 3 S of the added atoms", "rise_Å": 0.09, "Bader_charge_e": [1.25, 1.44], "change_of_Löwdin_charge_e": 0.02, "back_bonds_an_atom": {"before": 6.9, "kept": 4.6, "broken": 2.3, "new": {"Si": 1.0, "Ti": 0.1}}, "kept_back_bonds": {"to": "Si, Ti", "length_Å": [2.63, 2.721], "ICOHP_eV": [-1.9, -1.61], "ICOBI": [0.412, 0.34]}}, {"atoms": "1 Ti, bonded to 4 S of the added atoms", "rise_Å": 0.06, "Bader_charge_e": [1.23, 1.44], "change_of_Löwdin_charge_e": 0.05, "back_bonds_an_atom": {"before": 6.0, "kept": 4.0, "broken": 2.0}, "kept_back_bonds": {"to": "Si", "length_Å": [2.591, 2.613], "ICOHP_eV": [-1.96, -1.85], "ICOBI": [0.404, 0.396]}}], "broken_back_bonds_in_the_cell": 38}, "levels_eV": {"work_function_before_and_after": {"r²SCAN+rVV10": [4.5, 5.0], "RPBE": [4.3, 4.81], "rev-vdW-DF2": [4.58, 5.07]}, "its_change": {"r²SCAN+rVV10": 0.5, "RPBE": 0.51, "rev-vdW-DF2": 0.48}}, "other_structures": {"others_that_r²SCAN+rVV10_relaxed_to_within_0.01_to_0.2_eV_a_cell": 1, "some_with_other_sites_or_bonds (which needn't be the next lowest)": [{"r²SCAN+rVV10_energy_above_this_one_eV_a_cell": 0.2, "added_atoms": "4 S bonded to 4 Ti; 3 S bonded to 1 Si and 1 Ti; 3 S bonded to 2 Si; 3 S bonded to 2 Si and 1 Ti; 3 S bonded to 2 Si and 1 Ti, with at least one of those over 0.6 Å above it; 1 S bonded to 1 Si and 3 Ti; 1 S bonded to 2 Si and 2 Ti. Broken bonds of the surface's own: 37. New ones: 19."}, {"r²SCAN+rVV10_energy_above_this_one_eV_a_cell": 0.43, "added_atoms": "4 S bonded to 2 Si; 4 S bonded to 2 Si and 1 Ti; 2 S bonded to 1 Si and 1 Ti; 2 S bonded to 1 Si and 3 Ti; 2 S bonded to 1 Si and 4 Ti, with at least one of those over 0.6 Å above it; 2 S bonded to 2 Si and 2 Ti; 2 S bonded to 4 Ti. Broken bonds of the surface's own: 43. New ones: 18."}, {"r²SCAN+rVV10_energy_above_this_one_eV_a_cell": 0.76, "added_atoms": "6 S bonded to 2 Si and 1 Ti; 3 S bonded to 4 Ti; 2 S bonded to 1 Si and 1 Ti; 2 S bonded to 1 Si and 3 Ti; 2 S bonded to 2 Si; 2 S bonded to 2 Si and 2 Ti; 1 S bonded to 1 Si and 4 Ti, with at least one of those over 0.6 Å above it. Broken bonds of the surface's own: 41. New ones: 19."}]}, "structure": {"about": "Relaxed in r²SCAN+rVV10, in Cartesian Å, and without its 48 deepest atoms.", "cell": [[12.547, 0.0, 0.0], [-1.763, 12.492, 0.0], [0.0, 0.0, 26.0]], "added": ["S 4.35 6.13 13.52", "S 7.82 6.05 12.73", "S 2.65 2.97 12.65", "S 10.64 7.78 11.68", "S 5.45 8.18 11.02", "S 1.72 5.59 11.01", "S -0.24 2.33 10.90", "S 8.54 0.10 10.90", "S 5.20 4.53 10.89", "S 10.14 11.09 10.88", "S 4.29 0.99 9.86", "S 9.02 3.31 9.85", "S 1.76 9.36 9.77", "S 11.60 6.34 8.90", "S -0.40 12.18 8.48", "S 6.87 5.96 8.47", "S 3.92 6.69 8.41", "S 11.11 0.42 8.35"], "others": ["Si 3.42 4.84 12.10", "Si 5.86 6.27 12.00", "Si 8.83 6.85 10.92", "Si 1.56 3.36 10.77", "Si 8.11 11.00 10.51", "Si 7.47 8.77 10.48", "Si 10.84 8.27 9.60", "Si 2.95 2.69 8.92", "Ti 0.40 2.10 8.60", "Ti 8.69 0.78 8.58", "Ti 9.32 5.54 8.51", "Ti 1.45 6.99 8.48", "Ti 1.98 11.50 8.47", "Ti 10.26 10.46 8.46", "Ti 5.85 8.33 8.41", "Si 5.89 1.22 8.41", "Ti 5.08 4.20 8.39", "Si 7.43 3.10 8.38", "Si 8.71 8.21 8.37", "Si 0.18 9.35 8.33", "Si 7.30 10.51 8.31", "Si 10.73 3.34 8.28", "Si 4.30 10.42 8.12", "Si 1.08 4.47 8.10", "Si 5.36 2.56 6.38", "Ti 2.68 3.12 6.36", "Ti -0.84 6.23 6.36", "Si 10.78 8.84 6.35", "Ti 7.16 4.72 6.35", "Ti 0.00 10.96 6.35", "Ti 3.61 7.83 6.33", "Si 0.93 8.29 6.32", "Si 7.18 11.96 6.30", "Ti 4.51 12.43 6.30", "Si 8.12 2.04 6.30", "Si 9.83 4.22 6.30", "Ti 10.75 1.58 6.29", "Si 9.01 6.83 6.29", "Si 3.57 0.55 6.28", "Si 2.66 10.38 6.26", "Ti 8.08 9.38 6.23", "Si -0.10 3.61 6.22", "Si 1.85 5.72 6.22", "Si 4.38 5.18 6.22", "Si 1.04 1.08 6.21", "Si 5.44 9.83 6.20", "Si 6.43 7.30 6.19", "Si 9.78 11.42 6.18"]}, "run_times": ["r²SCAN+rVV10 relaxation of the starting surface in our DFT code, with other functionals' single points, 2 runs (96 atoms): 1,681 to 2,673 s each on 16 vCPUs (AMD EPYC, Intel Xeon).", "r²SCAN+rVV10 relaxations of a gas in our DFT code, with other functionals' single points, 6 runs (1 to 3 atoms): 29 to 671 s each on 8 vCPUs (AMD EPYC).", "r²SCAN+rVV10 relaxations with the treatment undone, in our DFT code (96 atoms): 329 s on 32 vCPUs (AMD EPYC).", "r²SCAN+rVV10 relaxations of the surfaces that products leave behind, in our DFT code, with other functionals' single points, 2 runs (95 to 112 atoms): 2,827 to 4,772 s each on 32 vCPUs (AMD EPYC, Intel Xeon).", "basin hopping on the learned potentials PET-MAD-XS and PET-MAD-S (1.6), 4 runs (114 atoms): 2,837 to 4,516 s each on 16 vCPUs (AMD EPYC).", "random changes to structures, with no calculation: 7 s on 4 vCPUs (AMD EPYC).", "relaxations with a learned potential, and not DFT, 2 runs (114 atoms): 3 to 25 s each on one shared H100.", "r²SCAN+rVV10 relaxations of a coverage's candidates in our DFT code, with other functionals' single points, 4 runs (114 atoms): 1,208 to 18,977 s each on 32 vCPUs (AMD EPYC, Intel Xeon)."]}